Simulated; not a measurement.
{"formula": "CsCaDyBr6", "space_group": "P-31c", "property": "refractive index and optical absorption", "method": {"name": "r²SCAN+rVV10 by independent particles, moved to HSE06's gap, without excitons, local fields, phonons or spin–orbit coupling", "program": "our DFT code", "known_error": "We have no test with 4f electrons held in the core, and in our tests on 54 other crystals with direct gaps over 1.2 eV, it missed the refractive index measured below the gap by 3% on average."}, "notes": ["The 4f electrons of Dy are held in the core, so every transition from or to them is missing, and the real crystal can absorb light below these onsets.", "The onsets rest on HSE06's gap, which is too narrow in such halides, and leave out excitons, which lower a real edge and so take back part of that error. In our tests on five, that gap lay from 1.5 eV under the measured edge of absorption to 0.3 above it.", "The remaining notes are on the crystal's structure and ground state.", "Dy is calculated as trivalent, with its 4f electrons held in the core, so their moment and levels are left out. Its PAW file is pslibrary's, regenerated with an added f projector that was set by agreement with VASP.", "The gap in r²SCAN+rVV10 is usually too narrow, but the 4f levels that are left out, above all Pr's and Tb's, can really lie inside a wide gap, and make the real one narrower still."], "structure": {"cell": {"a": 7.398, "c": 15.271}, "sites": [["Cs", "2b", 0, 0, 0], ["Ca", "2c", "1/3", "2/3", 0.25], ["Dy", "2d", "2/3", "1/3", 0.25], ["Br", "12i", 0.009, 0.3851, 0.6423]], "relaxed_in": "r²SCAN+rVV10", "starting_structure": "a calculated one from the Alexandria database"}, "values": {"refractive_index_at_long_wavelengths": 1.7, "electronic_permittivity": 2.88, "refractive_index_at_589_nm": 1.73, "birefringence_at_long_wavelengths": 0.002, "birefringence_at_589_nm": 0.003, "abbe_number": 33, "onset_of_direct_absorption_at_1_per_μm_eV": 6.0, "onset_above_band_gap_eV": 0.02, "onset_of_direct_absorption_at_10_per_μm_eV": 6.08, "direct_absorption_at_589_nm_per_μm": 0, "efficiency_of_an_ideal_solar_cell_0.5_μm_thick_by_direct_absorption_percent": 0.0}, "ground_state": {"method": "r²SCAN+rVV10", "program": "our DFT code", "energy_above_hull_meV_per_atom": 31, "magnetic_order_without_4f_moments": "none"}, "notes_on_the_results": {"notes": ["Every transition is moved up by 0.76 eV, which makes the least direct gap 6.00 eV, as in HSE06. That is also its band gap, to within 0.02 eV.", "The transition across r²SCAN+rVV10's least direct gap, at M, is weak: its Kane energy 2|p|²/m is 0.02 eV, as a mean over polarisations (0.03 across c and 0.01 along c). That is summed over the 2 transitions within about 0.03 eV of the lowest. The first transition at that point whose mean Kane energy is 1 eV or more lies 0.12 eV higher. But absorption is strong just above that gap, so the transition across the least direct gap doesn't describe the edge.", "The polarisations' onsets lie close together: their spread, from where one reaches 1 per μm to where all do, is 0.01 eV.", "Up to 13 eV, the mean ε₂, smoothed by 0.1 eV, has peaks of 4.5 at 6.4 eV, 3.8 at 7.6 eV, 4.5 at 9.0 eV and 2.3 at 11.5 eV."]}, "run_times": {"this_property": ["Our DFT code, HSE06 single point with band energies (18 atoms, 12 k-points, bands at 3 k-points): 3.5 min on 16 vCPUs (Intel Xeon).", "Our DFT code, r²SCAN+rVV10 single point with independent-particle optics (18 atoms, 32 k-points, 213 bands, k·p interpolation between the k-points): 4.5 min on 4 vCPUs (Intel Xeon).", "Our DFT code, r²SCAN+rVV10 single point with independent-particle optics (18 atoms, 32 k-points, 1 k-point for the optics, 83 empty bands): 77 s on 4 vCPUs (Intel Xeon).", "Together these used 79 vCPU-minutes."]}}